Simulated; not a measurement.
{"formula": "RuIn3", "space_group": "P4_2/mnm", "property": "sound speeds, the Debye temperature, and rough estimates of the thermal conductivity", "method": {"name": "Christoffel's equation for sound, starting from the crystal as relaxed in PBE", "program": "dft", "run_in": "PBE", "by_quantity": ["Debye temperature, longitudinal speed of sound, transverse speed of sound: PBE, from the elastic constants"], "in_general": "The elastic constants, from strained cells in the ground state's own method, give the speeds and the Debye temperature. Cahill's model gives the conductivity of a glass, and Slack's formula a rough one for the crystal, with no scattering calculated and the anharmonicity guessed from Poisson's ratio. In our test on 51 measured crystals, with r²SCAN's elastic constants, Slack's was typically off by a factor of 2.6, either way. The ground state's own program gives the stresses. Our own scripts fit the elastic constants to them, and apply the published formulas."}, "structure": {"cell": {"a": 7.088, "c": 7.363}, "sites": [["Ru", "4f", 0.1549, 0.1549, 0], ["In", "4c", 0, 0.5, 0], ["In", "8j", 0.344, 0.344, 0.2631]], "relaxed_in": "PBE", "starting_structure": "a calculated one from the Materials Project"}, "values": {"longitudinal_sound_speed_of_a_polycrystal_in_km/s": 4.29, "shear_sound_speed_of_a_polycrystal_in_km/s": 2.45, "Debye_mean_of_the_sound_speeds_in_km/s": 2.71, "highest_sound_speed_in_any_direction_in_km/s": 4.51, "lowest_sound_speed_in_any_direction_in_km/s": 2.0, "acoustic_impedance_of_a_polycrystal_in_MRayl": 34.3, "Debye_temperature_from_the_elastic_constants_in_K": 283, "least_lattice_thermal_conductivity_at_300_K_by_Cahill's_model_in_W/(m_K)": 0.6, "lattice_thermal_conductivity_at_300_K_by_Slack's_formula_in_W/(m_K)": 5.1}, "notes_on_the_results": {"notes": ["Sound, from the elastic constants by the DFT code's PBE: in a polycrystal 4.29 km/s lengthwise and 2.45 in shear, from a bulk modulus of 83.3 GPa, a shear modulus of 48.1 GPa and a density of 8.00 g/cm³. Its acoustic impedance is 34.3 MRayl.", "The three waves' speeds in km/s are 4.27, 2.73 and 2.66 along a; 3.68, 2.73 and 2.73 along c. Over all directions they range from 2.00 to 4.51.", "Debye temperature: 283 K, from a mean speed of 2.71 km/s, which is over the single crystal's directions and weights the slowest waves most.", "Cahill's model gives 0.60 W/(m K) at 300 K for the conductivity that its lattice would have as a glass, which is roughly the least that it could have.", "Slack's formula gives 5.1 W/(m K) at 300 K, for 16 atoms in the primitive cell and a Grüneisen parameter of 1.54, which is only guessed from Poisson's ratio, 0.26. No scattering of phonons was calculated."]}, "run_times": {"this_calculation": ["PBE relaxation in a fixed cell for the elastic constants, 4 runs (16 atoms, 900 k-points): from 96 s (3 steps) to 4.0 min (4 steps) on 16 vCPUs, summing to 11 min."]}}